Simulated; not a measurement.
{"formula": "CuIn5Te8", "space_group": "P-42m", "property": "Bader charges", "method": {"name": "r²SCAN+rVV10, with Bader's analysis of the density", "program": "our DFT code", "known_error": "In our tests on over 100 crystals, our DFT code's and VASP's mean charges of an element differed by 0.01 e in the median, and by about 0.3 e at most, in perchlorates, where our DFT code's match a calculation with all the electrons."}, "notes": ["Sites are numbered by element in the order of the structure's list, and are given only where an element's atoms differ by 0.05 e or more.", "A Bader charge is not an oxidation state: in a salt it's usually smaller, and in an alloy it also counts how the atoms share the space.", "Our own script averages the atoms' charges, and gives any maximum of the density on a bond between two like atoms of a non-metal or metalloid to those atoms.", "The values leave out spin–orbit coupling.", "The remaining notes are on the crystal's structure and ground state.", "r²SCAN+rVV10 puts Cu's and Ag's filled d levels too high, so such a compound's gap is typically 0.6 to 1.1 eV too narrow, and can close.", "With spin–orbit coupling a gap in r²SCAN+rVV10 is usually too narrow, so it needn't be nearer the real one than the gap without."], "values": {"mean_charges_e": {"Cu": 0.21, "In": 0.79, "Te": -0.52}, "charges_of_unlike_sites_e": {"Te1": -0.56, "Te2": -0.49}, "mean_basin_volumes_Å3": {"Cu": 17.4, "In": 24.7, "Te": 42.1}}, "structure": {"cell": {"a": 6.21, "c": 12.395}, "sites": [["Cu", "1a", 0, 0, 0], ["In", "1b", 0.5, 0.5, 0.5], ["In", "4m", 0, 0.5, 0.2382], ["Te", "4n", 0.2244, 0.2244, 0.3845], ["Te", "4n", 0.258, 0.258, 0.8984]], "relaxed_in": "r²SCAN+rVV10", "starting_structure": "a guess, made by putting other elements into another crystal's structure, and relaxing or resizing it with learned potentials"}, "ground_state": {"method": "r²SCAN+rVV10", "program": "our DFT code", "energy_above_hull_meV_per_atom": 7, "magnetic_order": "none"}, "notes_on_the_results": {"notes": ["The remaining notes are on the crystal's structure and ground state.", "The crystal lies 7 meV per atom above another structure of this formula, one from the Materials Project in space group C2."]}, "run_times": {"this_property": ["Our DFT code, r²SCAN+rVV10 single point with Bader charges (14 atoms, 72 k-points): 79 s on 4 vCPUs (AMD EPYC)."]}}